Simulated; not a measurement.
{"formula": "Ti4AuSiC2", "space_group": "P-6m2", "property": "Mössbauer parameters", "of": {"nucleus": "197Au"}, "method": {"name": "r²SCAN", "program": "dft", "known_error": "Those of linear gold(I) were 11 to 38% too small, and those of square-planar gold(III) up to 1.9 mm/s off, most of all where the measured one is near zero."}, "notes": ["Spin–orbit coupling is left out, which can move the gradients at and beside Au. In our tests it moved some heavy elements' by next to nothing, and Bi's in Bi₂Se₃ by over half.", "The line was fitted to shifts from −1.47 to +2.45 mm/s, so one outside that range may be further off."], "structure": {"cell": {"a": 3.055, "c": 13.22}, "sites": [["Ti", "2g", 0, 0, 0.3468], ["Ti", "2h", "1/3", "2/3", 0.1702], ["Au", "1a", 0, 0, 0], ["Si", "1d", "1/3", "2/3", 0.5], ["C", "2i", "2/3", "1/3", 0.2571]], "relaxed_in": "r²SCAN", "starting_structure": "a calculated one from the Open Quantum Materials Database"}, "values": {"sites": {"Au": {"isomer_shift_mm_per_s": null, "quadrupole_splitting_mm_per_s": -3.68, "Vzz_1e21_V_per_m2": -34.7, "asymmetry": 0, "Vzz_axis": "along c"}}}, "ground_state": {"method": "r²SCAN", "program": "dft", "energy_above_hull_meV_per_atom": 47, "magnetic_order": "none"}, "notes_on_the_results": {"notes": ["The parameters are for atoms at rest. Velocities are for the γ ray of 77.3 keV. The splitting has the sign of eQVzz, for the ground level's tabulated quadrupole moment Q of +547 mb (Stone, IAEA, INDC(NDS)-0833, 2021).", "At Au the isomer shift comes out as +4.10 mm/s.", "By Löwdin's projections in the DFT code, Au's d orbitals hold 9.61 electrons, and dxy + dx²−y² − (dxz + dyz)/2 − dz² is +0.07, with z along the axis of Vzz. These counts move charge from anions to cations, so they compare only between sites with like neighbours, and to about 0.03 electron. A positive imbalance makes Vzz more positive, but uneven p orbitals, which aren't counted, often outweigh it.", "The isomer shift is against a source in Pt, from the density at the nucleus by a straight line that is fitted to the measured shifts of 12 sites. It misses those by nearly a fifth of their range, so the shift isn't given as a value."]}, "run_times": {"this_property": ["r²SCAN single point with electric field gradients (8 atoms, 5,103 k-points): 84 s on 4 vCPUs (Intel Xeon).", "r²SCAN single point with electric field gradients on a coarser k-mesh as a check (8 atoms, 2,205 k-points): 19 s on 4 vCPUs (Intel Xeon).", "r²SCAN single point (8 atoms, 1,024 k-points): 18 s on 4 vCPUs (AMD EPYC).", "Together these used 8.1 vCPU-minutes."]}}